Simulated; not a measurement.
{"formula": "YZnGa", "space_group": "Imm2", "property": "electric field gradients and quadrupole couplings", "method": {"name": "r²SCAN", "program": "dft", "known_error": "In our tests on 74 crystals, 83 quadrupole couplings of various elements lay typically 10% from the measured ones, and within 25% four times in five, though small ones can be far off."}, "notes": ["The gradients are for atoms at rest. Vzz is the tensor's principal value of largest size. A coupling is the size of eQVzz/h, for the isotope's tabulated quadrupole moment Q (Stone, IAEA, INDC(NDS)-0833, 2021). A site's number counts its element's sites in the structure's order."], "caution": "Some of these results are doubtful; see the notes after them.", "structure": {"cell": {"a": 4.344, "b": 7.355, "c": 7.534}, "sites": [["Y", "2a", 0, 0, 0], ["Y", "2b", 0, 0.5, 0.0023], ["Zn", "4d", 0, 0.2473, 0.3346], ["Ga", "4d", 0, 0.2509, 0.6676]], "relaxed_in": "r²SCAN", "starting_structure": "a calculated one from the Alexandria database"}, "values": {"sites": {"Y1": {"Vzz_1e21_V_per_m2": -1.8, "asymmetry": 0.07}, "Y2": {"Vzz_1e21_V_per_m2": -1.76, "asymmetry": 0.26}, "Zn": {"Vzz_1e21_V_per_m2": 5.35, "asymmetry": 0.01, "isotope": "67Zn", "quadrupole_coupling_size_MHz": 15.8, "highest_NQR_line_MHz": 4.73}, "Ga": {"Vzz_1e21_V_per_m2": 7.18, "asymmetry": 0.02, "Vzz_axis": "along b", "isotope": "69Ga", "quadrupole_coupling_size_MHz": 29.7, "highest_NQR_line_MHz": 14.8}}}, "ground_state": {"method": "r²SCAN", "program": "dft", "energy_above_hull_meV_per_atom": 38, "magnetic_order": "none"}, "notes_on_the_results": {"notes": ["Among the atoms of Ga, Vzz lies along 2 different directions.", "By Löwdin's projections, Ga's p orbital along the axis of Vzz holds 0.87 electrons, and the two across it 1.05 each on average. These counts move charge from anions to cations, so they compare only between sites with like neighbours, and to about 0.03 electron. In our tests an imbalance of under 0.2 electron followed the gradient poorly.", "At Y1, Y2 and Zn, a coarser mesh of k-points may change the gradient by up to a quarter, or by 0.04 × 10²¹ V/m² where it is small.", "The remaining notes are on the crystal's structure and ground state.", "The crystal's structure is within 0.1 Å of space group P-6m2.", "The crystal lies 38 meV per atom above another structure of this formula, one built by analogy with a form of ErZnGa, in space group P6_3mc.", "Another structure of this formula, one from the Materials Project in space group P6_3/mmc, lies 13 meV per atom below the crystal."]}, "run_times": {"this_property": ["r²SCAN single point with electric field gradients, 2 runs (6 atoms): 24 s (2,048 k-points) and 50 s (3,600 k-points) on 16 vCPUs (Intel Xeon).", "r²SCAN single point (6 atoms, 768 k-points): 46 s on 4 vCPUs (Intel Xeon).", "Together these used 23 vCPU-minutes."]}}